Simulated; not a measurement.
{"formula": "SrCaNF", "space_group": "R3m", "property": "point defect", "of": {"defect": "F on N's site"}, "method": {"name": "r²SCAN supercell at one k-point, searched from several starting structures in PBEsol, relaxed in VASP, given its energies by single points in our DFT code, corrected for its size, and set against HSE06's band edges", "program": "VASP 6.6.1 for the supercells' structures, with our DFT code for their energies, our DFT code for the band edges and the permittivity, and pydefect 0.10.1 for the correction", "known_error": "This sort of defect wasn't checked systematically, but donors' levels deeper than 0.1 eV were 0.4 eV from measured ones on average, and anion vacancies' 0.6 eV; formation energies were 0.5 eV off for Schottky and Frenkel pairs, nearly all in halides, and a like calculation of neutral oxygen vacancies was 0.8 eV off. All those tests but the oxygen vacancies' had VASP's energies for the supercells, and not our DFT code's. The cells weren't relaxed again in our DFT code, which would usually change the energies only slightly."}, "notes": ["Charges from +2 to 0 were calculated, in a supercell of 48 atoms whose images lie 9.6 Å apart. There, at one mean-value k-point, away from Γ, VASP relaxed twelve defect structures with PBEsol, and then, with r²SCAN, the best at each charge that the defect held. A relaxation stops, often at its first step in the second functional, once it is predicted to gain under 4 meV more in the first or 8 meV in the second, and that gain is counted. One that runs out of steps may have up to 50 meV left. The size correction (after Kumagai and Oba) uses a static permittivity of 12 to 22 by axis.", "The remaining notes are on the crystal's structure and ground state.", "The gap in r²SCAN is typically 20 to 30% too narrow, by our tests."], "caution": "Some of these results are doubtful; see the notes after them.", "structure": {"cell": {"a": 3.644, "c": 17.791}, "sites": [["Sr", "3a", 0, 0, 0], ["Ca", "3a", 0, 0, 0.4805], ["N", "3a", 0, 0, 0.7462], ["F", "3a", 0, 0, 0.2378]], "relaxed_in": "r²SCAN", "starting_structure": "a calculated one from the Open Quantum Materials Database"}, "values": {"host_band_gap_eV": 2.85, "stable_charges": null, "transition_levels": [{"charges": "+2/+1", "above_valence_band_eV": null, "below_conduction_band_eV": null}], "formation_energy_with_fermi_level_at_valence_band_top_eV": {"+2": -2.69, "+1": null}, "formation_energy_with_fermi_level_in_mid_gap_eV": 0.16, "growth_for_these_energies": {"favours_the_defect": "most", "chemical_potentials_from_elements_at_0_K_eV": {"F": -6.24, "N": -1.56}, "in_equilibrium_with": ["the phases into which the crystal would decompose, in its place", "solid Sr₂NF (structure by analogy)", "solid SrF₂ from the Materials Project", "solid Sr₂N from the Materials Project"]}, "opposite_growth": {"chemical_potentials_from_elements_at_0_K_eV": {"F": -6.23, "N": -1.03}, "in_equilibrium_with": ["the phases into which the crystal would decompose, in its place", "N₂ gas at 1000 K and 1 bar", "solid Ca₂NF from the Materials Project", "solid Ca₃N₂ from the Materials Project"], "adds_to_formation_energy_eV": 0.52}}, "ground_state": {"method": "r²SCAN", "program": "our DFT code", "energy_above_hull_meV_per_atom": 21, "magnetic_order": "none"}, "notes_on_the_results": {"notes": ["Aligned by the mean electrostatic potential, HSE06's valence-band top lies 0.52 eV below r²SCAN's, and its conduction-band bottom 0.12 eV above r²SCAN's, whose gap is 2.21 eV with the supercell's settings. Unless it is said below, a deep level stays put while those edges move, so its depth changes by that edge's shift.", "The formation energies and levels are from single points in our DFT code with r²SCAN, at the same k-point, on the structures that VASP relaxed: the perfect cell's and the defect's at charges of +2, +1 and 0. The elements' energies are our DFT code's too, as the chemical potentials are. The structures, the spins, the orbitals that decide which states count and the trapped electron's binding are VASP's. So are r²SCAN's own gap and band edges above.", "The level (+2/+1) isn't settled: at a charge of +1, the search for a trapped electron found only one that has at most a quarter of its orbital on any one atom, and whose depth this method can't give. Such a carrier can still be a small polaron that one atom shares with its neighbours. By r²SCAN or r²SCAN+rVV10, with the self-interaction taken out, most that we examined had over two thirds of their orbital on seven atoms. Whatever that state's energy, the charges +2 and 0 cross 2.31 eV above the valence-band top and 0.54 eV below the conduction-band bottom.", "At a charge of +2, it has 3 Ca at 2.61 Å and 3 Sr at 2.62 Å, where N had 3 Ca at 2.42 Å and 3 Sr at 2.54 Å. At a charge of 0, it has 3 Ca at 2.33 Å, 1 Sr at 2.45 Å and 3 F at 2.66 Å, where N had 3 Ca at 2.42 Å and 3 Sr at 2.54 Å (of which 3 Sr are now 4.20 Å away), and lies 2.1 Å off the site.", "These energies put the crystal 21 meV per atom above its competing phases of other formulas, which is within the functional's error, so it is taken as level with them, which narrows the chemical potentials' range or fixes them.", "No run was made at a negative charge, since the search stops where PBEsol shows no level of the defect's own for more electrons, so such a state isn't ruled out.", "These further numbers aren't settled. A state at a charge of +1 isn't counted, since a carrier might trap itself more deeply. If it is counted, then by r²SCAN's own states, at +2, +1 and 0, (+2/+1) lies 0.68 eV below the conduction-band bottom, and (+1/0) lies 0.39 eV below the conduction-band bottom. At a charge of +1 the search for a trapped electron found one that is bound by 0.62 eV, but only 22% of it lies on its leading atom. The distortion that traps the electron costs 1.10 eV, so that its light would peak at 1.13 eV.", "Whether a charge more negative than +1 is stable isn't known, since that turns on an energy that this method can't give.", "These numbers aren't settled, and are only for information. The charges that came out stable are +2 and 0. With the Fermi level at the valence-band top, the formation energy came out at 0.09 eV or less at a charge of +1 and 1.94 eV at 0. A bound isn't a run's energy, but that of the next charge with a weakly bound carrier added. Counted from the valence-band top, the runs put the level (+2/0) at 2.31 eV.", "F₂ and N₂ are taken as no richer than at 1000 K and 1 bar, and all else is at 0 K. With the Fermi level less than 1.34 eV above the valence-band top its energy is below zero, so it would form until it had pushed the Fermi level back.", "At a charge of 0 it has moved so far that it is really an interstitial beside a vacancy. Only the nearest neighbours are listed, so longer bonds may be left out. HSE06 often makes so wide a gap too narrow, by a few tenths of an eV or, in the widest, by over 2 eV, so levels may lie further from one edge or both than is given, and one just inside the true gap may be missed. The edges' error also passes into the formation energies of charged states, and of those with a shallow or localised carrier."]}, "run_times": {"this_property": ["Our DFT code, r²SCAN single point (4 atoms, 196 k-points): 6 s on 4 vCPUs (Intel Xeon).", "Our DFT code, HSE06 single point with band energies (4 atoms, 196 k-points, bands at 2 k-points): 16 s on 16 vCPUs (AMD EPYC).", "Our DFT code, r²SCAN single point with band energies (4 atoms, 256 k-points, bands at 4 k-points): 6 s on 4 vCPUs (Intel Xeon).", "Our DFT code, r²SCAN DFPT Γ-point phonons, permittivity and Born charges with their ground state (4 atoms, 242 k-points, further k-points of its own for the field's response): 27 s on 4 vCPUs (Intel Xeon).", "pydefect, finite-size charge corrections, 12 runs: 1 to 4 s each on 4 vCPUs, summing to 22 s.", "Our DFT code, r²SCAN single point, 4 runs (48 atoms, 1 k-point): from 11 s to 95 s on 4 vCPUs (Intel Xeon), summing to 3.3 min.", "Its runs, timed or not, include those on the perfect crystal, and any on an element, but not those behind its hull of competing phases."]}}